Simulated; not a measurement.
{"formula": "CuZn2AlS4", "space_group": "I-42m", "property": "vacancy", "of": {"defect": "S vacancy", "charge": 0}, "method": {"name": "r²SCAN supercell, relaxed in a fixed cell", "program": "dft", "known_error": "In 25 pure metals the vacancy's energy was 0.3 eV from the measured one on average and up to 1.1 eV off, and five vacancies other than O's in compounds with a gap were 0.2 to 1.1 eV too low; no alloy or metallic compound was checked, and of magnetic compounds only two oxides, whose O vacancies were 0.3 and 0.9 eV too high."}, "notes": ["It is in a supercell of 64 atoms that repeats every 10.7 Å.", "In the compound the chemical potential of S is at most its element's, and wherever it is lower, the vacancy costs less by as much.", "Only the neutral defect was calculated, though in a crystal with a gap a charged one may cost less.", "The remaining notes are on the crystal's structure and ground state.", "r²SCAN puts Cu's and Ag's filled d levels too high, so such a compound's gap is typically 0.6 to 1.1 eV too narrow, and can close."], "values": {"formation_energy_with_its_atom_put_in_its_element_eV": 3.88, "the_same_with_no_atom_moved_eV": 4.65, "element_as": "orthorhombic S₈ (space group Fddd)", "change_of_net_moment_muB": 0.0}, "structure": {"cell": {"a": 5.343, "c": 10.63}, "sites": [["Cu", "2a", 0, 0, 0], ["Zn", "4d", 0, 0.5, 0.25], ["Al", "2b", 0, 0, 0.5], ["S", "8i", 0.2463, 0.2463, 0.3786]], "relaxed_in": "r²SCAN", "starting_structure": "a calculated one, made by putting other elements into a structure from the Materials Project or the Crystallography Open Database and relaxing it with the learned potential PET-OMat"}, "ground_state": {"method": "r²SCAN", "program": "dft", "energy_above_hull_meV_per_atom": 1, "magnetic_order": "none"}, "notes_on_the_results": {"notes": ["Relaxing moves the nearest atoms: 1 Al by 0.21 Å inwards; 1 Cu by 1.06 Å inwards; 2 Zn by 0.34 Å inwards. The distances that shorten by 0.4 Å or more, to under 3.6 Å, are 1 Al–Cu from 3.78 to 2.64 Å, 2 Cu–Zn from 3.77 to 2.67 Å and 1 Zn–Zn from 3.78 to 3.25 Å.", "The crystal's gap in r²SCAN is 2.19 eV, and the vacancy leaves 2.0 empty states in it, about 1.7 eV above the valence band. Further empty levels lie down to about 0.2 eV under the conduction band, and its filled levels lie in the valence band or near it, so any electrons that it frees lie that low, which doesn't rule out a deep donor.", "A learned potential (PET-OMat) gave DFT its first guess. It also pushed the atoms around this vacancy to look for other minima, and the lowest that it reached in that way led DFT to the form that counts. Such a search can miss a still lower one. Also relaxed: the same site from its first guess, 0.11 eV higher (its largest move is Zn's 0.51 Å and its shortest new contact is Zn–Zn at 2.88 Å)."]}, "run_times": {"this_property": ["The learned potential PET-OMat, relaxations of a supercell with a vacancy (63 atoms, 1 defect position): 38 s on 16 vCPUs (AMD EPYC).", "r²SCAN relaxation in a fixed cell, 4 runs (9 k-points): from 24 s (63 atoms, 4 steps) to 40 s (63 atoms, 8 steps) on 16 vCPUs (AMD EPYC), summing to 2.0 min.", "r²SCAN single point, 9 runs (63 atoms): from 15 s (9 k-points) to 36 s (9 k-points, spin-polarised) on 16 vCPUs (AMD EPYC), summing to 4.2 min.", "r²SCAN single point, 2 runs (8 atoms): 7 s (72 k-points) and 8 s (128 k-points) on 4 vCPUs (AMD EPYC).", "Together these used 1.8 vCPU-hours.", "Its runs, timed or not, include those on the perfect crystal, but not any shared ones behind its element's energy."]}}